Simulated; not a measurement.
{"title": "The residual resistivity of Al3Sc (L12) with vacancies on sites of Sc, 12.0 for each 100 of all its sites, which is 48% of its Sc sites", "composition, at.%": {"Sc": 14.8, "Al": 85.2}, "the perfect crystal": "Al3Sc (L12), Pm-3m (221)", "series": ["The residual resistivity of Al3Sc (L12) with vacancies on sites of Sc", "The residual resistivity of Al3Sc (L12) with defects, about 12 for each 100 of all the crystal's sites", "The residual resistivity of aluminides with vacancies on sites of the other element, about 12 for each 100 of all the crystal's sites"], "method": "The Kubo–Greenwood formula, summed by our own script on the levels and velocities of plane-wave PAW DFT in VASP 6.6.1, in r²SCAN, PBEsol and LDA, all on structures that PBEsol relaxed at 400 eV on 2×2×2 k-points. Each method has one self-consistent run on each cell, on 8 other inequivalent k-points, at 400 eV, with a Gaussian smearing of 0.1 eV and the PBE PAW datasets Al and Sc_sv. The runs have no spin, and no moments were tried. A periodic cell conducts perfectly by itself, so each one's conductivity, as a mean over directions, was summed with an added scattering rate η of 0.1 to 0.5 eV (a Lorentzian's half width), and fitted to 1/(ρ + aη) + cη. The result is the cells' mean ρ, and the extrapolation is our own. The atoms are at rest, so it leaves out phonons, as well as grain boundaries, surfaces, spin–orbit coupling and localisation beyond the cell.", "structures found by": "Three supercells of different shapes each had 52 Sc and 156 Al sites. In each, 25 random Sc atoms were taken out. Each cell was shaken and relaxed on the learned potential PET-MAD, and PBEsol then relaxed its atoms and its cell. The disorder is frozen in, and wasn't annealed. We didn't calculate whether the crystal would hold so much, or would hold it in this form, so a real film may instead have other defects, clusters or a second phase.", "our tests": "We compared about 680 of our results with about 3 defects for each 100 sites, in PBEsol, with the dilute limit by another method and program, which they needn't match exactly. In hosts with ample carriers, about 530 defects with no spin gave a median of 0.99 times that limit, with four fifths between 0.78 and 1.22 times, and all between 0.3 and 2.5. Another 70 weak scatterers, whose limit is under 5 µΩ·cm, gave 0.8 to 2.3 times, and 34 that were run with spin 0.2 to 1.9. In semimetals and other hosts with few carriers, 46 gave 0.1 to 3.3 times. That leaves out the cases that we call unresolved and ten whose guests lay in another place, and no larger amount was compared. The functionals share these errors, so their spread is no bound on them.", "lab check": "This method narrowly passed its lab check on crystals. r²SCAN (or PBEsol, for three with moments) was off by a factor of 1.32 on average, where our limit for passing is 1.35, against the measured residual resistivities of 21 crystals with 2 to 26% of vacancies or solutes. It gave 0.6 to 1.3 times the measured value, but 3.5 times for one nitride whose perfect crystal is unstable. It put in the right order all ten pairs that differ only in amount, and whose measured values differ by over 20%. None had interstitials or exchanged atoms, and none was of NiAl, TiN, Ru, Mo, Rh or Ir.", "results": {"r²SCAN": {"the residual resistivity, in µΩ·cm": 70.2, "the same from each cell alone, µΩ·cm": [71.0, 71.0, 68.5], "the same from η of 0.2 to 0.6 eV, µΩ·cm": 73.8, "the same for the perfect crystal, which should give zero, µΩ·cm": 0.2, "states at the Fermi level, per eV and atom": 0.36, "the perfect crystal's states there": 0.29}, "PBEsol": {"the residual resistivity, in µΩ·cm": 70.9, "the same from each cell alone, µΩ·cm": [72.4, 71.7, 68.5], "the same from η of 0.2 to 0.6 eV, µΩ·cm": 74.4, "the same for the perfect crystal, which should give zero, µΩ·cm": 0.3, "states at the Fermi level, per eV and atom": 0.39, "the perfect crystal's states there": 0.31}, "LDA": {"the residual resistivity, in µΩ·cm": 71.8, "the same from each cell alone, µΩ·cm": [73.6, 72.5, 69.3], "the same from η of 0.2 to 0.6 eV, µΩ·cm": 75.3, "the same for the perfect crystal, which should give zero, µΩ·cm": 0.3, "states at the Fermi level, per eV and atom": 0.39, "the perfect crystal's states there": 0.31}}, "the methods' range, as % of their mean": 2, "the resistivity over the number of defects for each 100 of all the sites, µΩ·cm": {"r²SCAN": 5.8, "PBEsol": 5.9, "LDA": 6.0}, "each element's rough share of the states at the Fermi level within the atoms' spheres, in r²SCAN, %": {"Sc": 51, "Al": 49}, "the relaxed cells, in PBEsol": {"density, g/cm³": 2.7, "the perfect crystal's density, g/cm³": 3.09, "swelling over the perfect crystal with as many sites, % by volume (unsure by 0.5 points or more)": -5.4, "the largest principal strain of any cell against the perfect crystal, at equal volumes, % (unsure by up to 2 points)": 0.4, "rms move of the atoms from their sites, Å": 0.12, "shortest and typical distance from an atom of the first element to the nearest of the second, Å": {"Sc–Sc": [3.85, 3.94], "Sc–Al": [2.77, 2.81], "Al–Al": [2.69, 2.75]}}, "the first cell": {"vectors, Å": [[-0.005, 8.005, -11.981], [0.019, 11.999, 7.982], [16.065, 0.014, 0.017]], "atoms, Å": [["Al", 16.03, 10.11, -9.89], ["Al", 2.05, 7.98, -9.93], ["Al", 2.02, 2.0, 0.03], ["Al", 0.01, 6.09, -1.94], ["Al", 2.04, 4.05, -2.01], ["Al", 2.08, 6.1, -4.03], ["Al", 16.04, 6.06, 2.0], ["Al", 1.97, 4.02, 2.07], ["Al", 2.01, 6.09, 0.01], ["Al", 16.04, 10.1, -6.06], ["Al", 2.06, 7.99, -6.01], ["Al", 2.03, 9.97, -7.98], ["Al", 0.01, 10.04, -1.86], ["Al", 2.02, 8.05, -1.96], ["Al", 2.07, 9.94, -4.02], ["Al", 16.06, 10.05, 1.85], ["Al", 2.02, 8.06, 1.96], ["Al", 2.07, 10.06, -0.01], ["Al", 16.04, 9.96, 6.02], ["Al", 2.04, 15.99, -6.01], ["Al", 2.09, 9.92, 4.0], ["Al", 16.02, 13.97, -6.07], ["Al", 1.95, 12.02, -6.09], ["Al", 2.01, 6.04, 3.99], ["Al", 16.06, 13.98, -1.83], ["Al", 2.01, 12.0, -1.94], ["Al", 2.08, 14.08, -4.03], ["Al", 0.02, 13.96, 1.84], ["Al", 2.01, 11.98, 1.92], ["Al", 2.05, 13.93, -0.02], ["Al", 16.06, 2.03, -1.97], ["Al", 2.03, 11.96, 6.0], ["Al", 2.02, 13.99, 3.96], ["Al", 16.05, 17.91, -1.91], ["Al", 2.0, 15.96, -1.95], ["Al", 2.08, 17.9, -4.0], ["Al", 16.06, 5.96, -6.07], ["Al", 1.98, 15.99, 1.88], ["Al", 2.06, 6.02, -7.98], ["Al", 4.06, 9.92, -9.9], ["Al", 6.1, 8.01, -9.97], ["Al", 6.18, 2.01, 0.03], ["Al", 4.06, 6.08, -2.05], ["Al", 6.16, 4.0, -1.98], ["Al", 6.07, 6.01, -3.99], ["Al", 4.09, 6.09, 2.11], ["Al", 6.18, 3.99, 2.04], ["Al", 6.17, 5.93, 0.03], ["Al", 4.05, 9.87, -6.02], ["Al", 6.06, 8.02, -6.04], ["Al", 6.08, 9.95, -7.98], ["Al", 4.04, 10.03, -2.0], ["Al", 6.02, 8.04, -2.06], ["Al", 6.06, 10.02, -4.04], ["Al", 4.08, 10.02, 2.02], ["Al", 6.12, 8.04, 2.17], ["Al", 6.08, 10.17, 0.01], ["Al", 4.07, 9.85, 5.97], ["Al", 6.1, 16.0, -6.07], ["Al", 6.12, 10.04, 4.05], ["Al", 4.06, 14.14, -6.03], ["Al", 6.14, 12.0, -6.05], ["Al", 6.1, 13.98, -7.94], ["Al", 4.03, 13.97, -2.02], ["Al", 6.02, 12.0, -2.05], ["Al", 6.07, 13.97, -4.06], ["Al", 4.08, 13.89, 1.9], ["Al", 6.11, 11.99, 2.05], ["Al", 6.09, 13.84, -0.03], ["Al", 4.08, 2.02, -1.98], ["Al", 6.19, 11.99, 6.0], ["Al", 6.21, 13.99, 4.02], ["Al", 4.06, 17.99, -2.0], ["Al", 5.99, 15.97, -2.08], ["Al", 6.06, 17.99, -4.04], ["Al", 4.06, 6.12, -6.02], ["Al", 6.13, 3.99, -5.92], ["Al", 6.05, 6.11, -8.0], ["Al", 8.03, 10.01, -9.95], ["Al", 9.89, 8.05, -9.99], ["Al", 9.96, 2.1, 0.06], ["Al", 8.05, 5.95, -1.97], ["Al", 9.96, 3.99, -1.97], ["Al", 9.97, 5.93, -3.99], ["Al", 8.08, 6.02, 2.08], ["Al", 9.95, 4.02, 2.06], ["Al", 10.0, 5.87, 0.05], ["Al", 8.04, 10.06, -6.03], ["Al", 9.95, 8.05, -6.08], ["Al", 9.97, 10.07, -8.0], ["Al", 8.05, 10.18, -1.99], ["Al", 10.05, 8.05, -1.98], ["Al", 10.05, 10.17, -4.01], ["Al", 8.06, 10.06, 2.04], ["Al", 10.01, 8.01, 2.19], ["Al", 10.03, 10.18, 0.03], ["Al", 8.07, 10.0, 6.0], ["Al", 10.11, 15.97, -6.03], ["Al", 10.0, 10.04, 4.05], ["Al", 8.1, 13.96, -6.01], ["Al", 10.04, 12.04, -6.02], ["Al", 10.07, 13.97, -7.94], ["Al", 8.08, 13.82, -2.0], ["Al", 10.1, 12.03, -2.01], ["Al", 10.15, 13.92, -4.0], ["Al", 8.06, 13.96, 1.99], ["Al", 10.01, 12.03, 2.03], ["Al", 10.06, 13.91, -0.02], ["Al", 8.05, 2.03, -1.94], ["Al", 9.92, 12.02, 6.01], ["Al", 9.89, 13.99, 4.01], ["Al", 8.03, 18.06, -2.0], ["Al", 10.22, 15.94, -1.98], ["Al", 10.06, 18.0, -3.97], ["Al", 8.02, 6.01, -6.01], ["Al", 10.04, 15.94, 1.95], ["Al", 10.0, 6.0, -8.04], ["Al", 11.98, 10.19, -9.93], ["Al", 14.01, 8.02, -9.96], ["Al", 13.97, 2.12, 0.05], ["Al", 12.02, 5.95, -1.92], ["Al", 14.01, 4.04, -1.94], ["Al", 14.05, 6.01, -3.99], ["Al", 12.0, 5.92, 2.06], ["Al", 14.02, 4.06, 2.07], ["Al", 14.01, 6.01, 0.04], ["Al", 12.01, 10.16, -6.01], ["Al", 14.03, 8.05, -6.0], ["Al", 13.98, 10.14, -7.98], ["Al", 12.05, 10.14, -1.96], ["Al", 14.09, 8.06, -1.89], ["Al", 13.97, 10.14, -3.97], ["Al", 12.0, 10.04, 2.02], ["Al", 14.0, 8.02, 2.0], ["Al", 14.02, 10.07, 0.0], ["Al", 12.0, 9.95, 5.99], ["Al", 13.92, 15.97, -5.96], ["Al", 13.95, 9.94, 4.01], ["Al", 12.02, 13.95, -6.02], ["Al", 14.01, 12.05, -6.02], ["Al", 13.98, 13.98, -7.97], ["Al", 12.07, 13.92, -1.92], ["Al", 14.06, 12.03, -1.94], ["Al", 13.89, 13.99, -3.96], ["Al", 12.04, 13.97, 1.85], ["Al", 14.06, 12.0, 1.91], ["Al", 14.06, 13.98, -0.01], ["Al", 11.99, 2.11, -1.9], ["Al", 14.02, 12.01, 6.02], ["Al", 14.07, 14.02, 3.97], ["Al", 12.04, 17.94, -1.95], ["Al", 13.99, 15.94, -1.92], ["Al", 13.95, 17.91, -3.96], ["Al", 12.03, 5.94, -6.07], ["Al", 14.06, 15.97, 1.87], ["Al", 14.0, 5.94, -8.0], ["Sc", 16.05, 19.99, -3.97], ["Sc", 0.02, 4.0, -4.03], ["Sc", 0.05, 4.02, 0.0], ["Sc", 16.01, 8.02, -8.01], ["Sc", 16.01, 8.05, -3.98], ["Sc", 16.02, 8.06, 3.98], ["Sc", 0.03, 12.03, -4.02], ["Sc", 16.05, 11.99, 4.04], ["Sc", 16.04, 15.96, -3.96], ["Sc", 4.04, 12.01, 7.96], ["Sc", 4.03, 3.98, -4.02], ["Sc", 4.05, 4.01, 0.04], ["Sc", 4.14, 7.99, 0.03], ["Sc", 4.02, 12.0, -8.0], ["Sc", 3.99, 12.0, -4.09], ["Sc", 4.01, 12.03, 4.03], ["Sc", 4.12, 15.98, 0.01], ["Sc", 8.1, 8.04, -3.95], ["Sc", 8.07, 8.05, 0.0], ["Sc", 8.09, 15.95, -3.94], ["Sc", 8.02, 15.97, -0.06], ["Sc", 12.02, 8.06, -11.94], ["Sc", 12.04, 3.99, -4.01], ["Sc", 12.01, 8.04, -7.98], ["Sc", 12.03, 8.03, -4.0], ["Sc", 11.96, 8.0, 0.03], ["Sc", 12.07, 12.07, 4.04]]}, "run_times": ["relaxations with the learned potential PET-MAD, and not DFT, 4 runs (183 to 208 atoms): 38 to 47 s each on 4 vCPUs (AMD EPYC).", "PBEsol relaxation, in VASP, 4 runs (183 to 208 atoms): 578 to 1,825 s each on 32 vCPUs (AMD EPYC, Intel Xeon).", "r²SCAN single point with optical matrix elements, in VASP, 6 runs (183 to 208 atoms): 1,405 to 2,415 s each on 32 vCPUs (AMD EPYC).", "PBEsol single point with optical matrix elements, in VASP, 6 runs (183 to 208 atoms): 438 to 2,054 s each on 32 vCPUs (AMD EPYC, Intel Xeon).", "LDA single point with optical matrix elements, in VASP, 6 runs (183 to 208 atoms): 759 to 1,498 s each on 32 vCPUs (AMD EPYC, Intel Xeon)."]}